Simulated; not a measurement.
{"formula": "BaAg3S3", "space_group": "P6_3/m", "property": "Bader charges", "method": {"name": "r²SCAN+rVV10, with Bader's analysis of the density", "program": "our DFT code", "known_error": "In our tests on over 100 crystals, our DFT code's and VASP's mean charges of an element differed by 0.01 e in the median, and by about 0.3 e at most, in perchlorates, where our DFT code's match a calculation with all the electrons."}, "notes": ["A Bader charge is not an oxidation state: in a salt it's usually smaller, and in an alloy it also counts how the atoms share the space.", "Our own script averages the atoms' charges, and gives any maximum of the density on a bond between two like atoms of a non-metal or metalloid to those atoms.", "Electrons between the atoms, as in an electride, count as an atom's unless the density has a maximum there."], "values": {"mean_charges_e": {"Ag": 0.39, "Ba": 1.47, "S": -0.87}, "mean_basin_volumes_Å3": {"Ag": 23.1, "Ba": 25.5, "S": 25.1}}, "structure": {"cell": {"a": 9.904, "c": 4.186}, "sites": [["Ag", "6h", 0.3314, 0.0348, 0.25], ["Ba", "2c", "1/3", "2/3", 0.25], ["S", "6h", 0.4132, 0.3105, 0.25]], "relaxed_in": "r²SCAN+rVV10", "starting_structure": "a calculated one from the Alexandria database"}, "ground_state": {"method": "r²SCAN+rVV10", "program": "our DFT code", "energy_above_hull_meV_per_atom": 123, "magnetic_order": "none"}, "notes_on_the_results": {"notes": ["The basins leave out 4% of the cell, where the density is under 0.001 electrons per bohr³."]}, "run_times": {"this_property": ["Our DFT code, r²SCAN+rVV10 single point with Bader charges (14 atoms, 300 k-points): 11 s on 16 vCPUs (Intel Xeon)."]}}